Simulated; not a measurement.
{"formula": "PbLaO2Cl", "space_group": "P2_1/m", "property": "orbital make-up of the electronic states", "method": {"name": "r²SCAN, with Löwdin's projections of the states", "program": "our DFT code", "known_error": "In our tests on 61 crystals, our DFT code and VASP agreed within 0.05 eV on a centre and 1 point on a share nine times in ten, but another choice of orbitals often changes a share by 10 to 60% of itself, and typically moves a centre by 0.1 eV, or by 0.3 for an early metal's d and 0.7 for a metal's p."}, "notes": ["Our DFT code projects the states on free atoms' orbitals, made orthogonal by Löwdin's method, and our own script averages over energy, so counts and shares are approximate.", "A shell's centre is the mean energy of the middle 80% of its filled states, over all its element's atoms, and its marks are the means around their 10% and 90% points. Its count includes its share of the bonds, so a formally empty shell has one too.", "What a shell has below the lowest energy that is counted, as in the 2s bands of N, O and F, is left out, so its count can be short.", "Energies are from the valence-band top, and states are counted down to −12 eV, or −17 for Pb 6s. A shell may have gaps between its marks, so its centre is a mean and needn't be a level. Weight in a distant band can pull a mark far out, and the centre too.", "The shares of the highest filled and the lowest empty state are means over any states that are degenerate with them. Those within 0.3 eV can differ, since a flatter band nearby can outweigh that state.", "The rest of the states lies in shells that aren't named, such as most elements' outer s, or in no orbital, as between the atoms. At the lowest empty state it is so large that the named shells are a poor description. Most metals' empty p shells aren't projected on, so their neighbours' counts and shares take in part of that weight.", "The d shell of La is wide enough to take in part of the neighbours' states, so its weight in the filled states can be too high.", "The f shell of La is empty in the free atom, so its count is mixed in from other states, and its weight in the filled states depends much on the projection.", "r²SCAN puts the empty f levels of La too low, so their share of the lowest empty states can be too high.", "These states are calculated without spin–orbit coupling, which would split Pb 6p.", "The remaining notes are on the crystal's structure and ground state.", "The gap in r²SCAN is typically 20 to 30% too narrow, by our tests.", "With spin–orbit coupling a gap in r²SCAN is usually too narrow, so it needn't be nearer the real one than the gap without."], "values": {"filled_shells": {"Pb 6s": {"electrons_per_atom": 1.8, "centre_eV": -5.59, "lower_mark_eV": -7.1, "upper_mark_eV": -0.6}, "Pb 6p": {"electrons_per_atom": 1.0, "centre_eV": -2.29, "lower_mark_eV": -3.6, "upper_mark_eV": -0.5}, "La 5d": {"electrons_per_atom": 1.2, "centre_eV": -2.59, "lower_mark_eV": -3.9, "upper_mark_eV": -1.3}, "La 4f": {"electrons_per_atom": 0.2, "centre_eV": -1.71, "lower_mark_eV": -3.0, "upper_mark_eV": -0.8}, "O 2p": {"electrons_per_atom": 4.8, "centre_eV": -1.88, "lower_mark_eV": -3.9, "upper_mark_eV": -0.8}, "Cl 3p": {"electrons_per_atom": 5.5, "centre_eV": -2.69, "lower_mark_eV": -3.4, "upper_mark_eV": -1.8}}, "shares_within_0.3_eV_of_the_valence_band_top_percent": {"O 2p": 60, "Pb 6s": 20, "Pb 6p": 12, "La 5d": 3, "Cl 3p": 2, "La 4f": 1, "the rest": 2}, "shares_within_0.3_eV_of_the_conduction_band_bottom_percent": {"Pb 6p": 51, "La 5d": 13, "La 4f": 7, "O 2p": 7, "Pb 6s": 4, "Cl 3p": 1, "the rest": 15}, "shares_of_the_highest_filled_state_percent": {"O 2p": 63, "Pb 6s": 21, "Pb 6p": 10, "La 5d": 2, "La 4f": 2, "Cl 3p": 1, "the rest": 2}, "shares_of_the_lowest_empty_state_percent": {"Pb 6p": 38, "La 4f": 12, "La 5d": 5, "O 2p": 4, "Pb 6s": 1, "the rest": 41}}, "structure": {"cell": {"a": 6.971, "b": 4.098, "c": 8.363, "beta": 108}, "sites": [["Pb", "2e", 0.1815, 0.25, 0.4316], ["La", "2e", 0.1672, 0.25, 0.9083], ["O", "2e", 0.0071, 0.25, 0.1228], ["O", "2e", 0.9976, 0.25, 0.6196], ["Cl", "2e", 0.5585, 0.25, 0.1959]], "relaxed_in": "r²SCAN", "starting_structure": "a calculated one from the Alexandria database"}, "ground_state": {"method": "r²SCAN", "program": "our DFT code", "energy_above_hull_meV_per_atom": 24, "magnetic_order": "none"}, "run_times": {"this_property": ["Our DFT code, r²SCAN single point with density of states (10 atoms, 96 k-points, 882-point k-mesh for the density of states): 28 s on 16 vCPUs (Intel Xeon)."]}}